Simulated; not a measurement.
{"title": "Further dissociation, on bare Ta(110): first SiH₄ dissociates at its bond to H; and in this step the fragment gives H to the face", "sort": "further dissociation", "process": "Steps of this sort occur in chemical vapour and atomic layer deposition. These molecules and this surface are one of many combinations that were calculated for comparison, and need not be a working process.", "equation": "SiH₃* → SiH₂* + H*", "notation": "A star marks what is bound to the surface.", "surface": "bare Ta(110), carrying the product of SiH₄ → SiH₃* + H*. Its Si atom is bonded to three Ta of the face's own", "molecules": ["SiH₄, silane"], "series": [{"series": "on several surfaces: first SiH₄ dissociates at its bond to H; and in this step the fragment gives H to the face", "what_changes": "the surface", "here": "bare Ta(110)"}, {"series": "on bare Ta(110): SiH₄ loses one H after another, the first as it arrives from the gas", "what_changes": "the number of ligands already lost", "here": 1}], "method": {"slab": "The slab was cut from the bulk crystal, with 4 atomic layers. The lowest 2 are held at the bulk's places. The cell has r²SCAN+rVV10's own lattice constants. For this record DFT relaxed all but the 32 held atoms of the slab's 69 (Ta₆₄SiH₄), in a periodic cell of 11.41 by 11.41 Å at 109° (1.23 nm²) that is 22.5 Å high.", "dft": "Plane-wave PAW DFT in our DFT code, with a cutoff of 510 eV (around which the plane waves fade out), a 3×3 mesh of k-points shifted from Γ by 0.5 and 0.5 of a step, Gaussian smearing of 0.2 eV and a dipole correction. Structures were converged on r²SCAN+rVV10's own forces, to 0.03 eV/Å unless a doubt says otherwise, by our optimiser, in which a learned potential only chooses the next point. Each energy is then a single point with a search for lower electronic states, magnetic ones included. The values in rev-vdW-DF2 and RPBE are such single points on r²SCAN+rVV10's structures, and not those methods' own minima or saddles. RPBE has no dispersion term, so can put a state that dispersion binds, as it does a large adsorbed molecule, far too high.", "search": "Paths were searched with the potential PET-MAD (PET-MAD-S 1.6, learned from r²SCAN without spin), with D3(BJ) added. From 9 choices of reacting atoms it relaxed 242 poses with the bonds half made, tried to climb from 32 of them to saddles, and drove the bonds from 20 other starts, and found 29 paths, repeats included. The choices were of these sorts: towards a Ta atom bonded to one Si and ten Ta; towards a TaH₂ bonded to one Si and ten Ta; towards a TaH bonded to one Si and ten Ta; towards a Ta atom bonded to ten Ta. A second learned potential made 142 further searches for saddles. 5 of the lowest paths were then tried in DFT. The record gives one that runs downhill from the gas if there is one, and otherwise the lowest, preferring those without side reactions. Each saddle has a negative curvature in DFT, and was followed down on both sides. A lower path, or another reaction altogether, may exist.", "zero_point_terms": "They are harmonic, from the vibrations of 8 atoms at and around the reacting bonds, with all the others held. Each is for r²SCAN+rVV10's own states, and needn't suit a method whose value is between others.", "warnings": "The optimiser's points go through the program's interface for dynamics, which can warn of a trajectory's energy whenever the search jumps to an unrelated structure. A real change of electronic state at a given structure shows against its single point, and is then listed as a doubt."}, "known_errors": ["This sort of step hasn't been checked against measurements. Where 17 of our saddles' energies from the gas were set against experiments, mostly for small molecules on silicon and metals, r²SCAN+rVV10 was off by 0.38 eV on average (70% of their mean size), and too low in 16. On the same structures the error was 0.30 eV (55%) in rev-vdW-DF2, 0.28 eV (51%) in RPBE.", "In 97 random steps of this kind, searched with one potential, a second search with twice the tries found a path more than 0.1 eV lower, or one with no barrier, in 16, where barriers averaged 0.9 eV. Three slower ones hadn't ended, and neither search can find a mechanism that wasn't among its routes.", "On our structures, mostly of non-metals, VASP's single points repeated 133 of r²SCAN+rVV10's barriers to 0.008 eV on average (1% of their mean size), and 159 reaction energies to 0.012 eV (1%). A finer k-mesh moved such values by under 0.01 eV on average (under 1%), and by 0.17 eV at most.", "Energies are electronic ones, extrapolated to no smearing, with no zero-point, thermal or entropy terms and no spin–orbit coupling. They hold for this slab and coverage, and the slab's size wasn't varied for this case."], "reacting_bonds": {"site_and_mechanism": "towards a TaH bonded to one Si and ten Ta", "bonds_to_break": ["Si65–H68"]}, "outcome": "One saddle was found on the path.", "values": [{"quantity": "barrier", "definition": "The energy of the saddle less that of the surface before the step.", "eV": {"r²SCAN+rVV10": 0.06, "rev-vdW-DF2": 0.07, "RPBE": 0.06}, "agreement": "The slab's 2 methods with dispersion span 0.01 eV.", "zero_point_term_to_add_eV": {"r²SCAN+rVV10": -0.05}}, {"quantity": "reverse barrier", "definition": "The energy of the saddle less that of the path's end.", "eV": {"r²SCAN+rVV10": 0.65, "rev-vdW-DF2": 0.58, "RPBE": 0.55}, "agreement": "The slab's 2 methods with dispersion span 0.07 eV, or 11% of r²SCAN+rVV10's value.", "zero_point_term_to_add_eV": {"r²SCAN+rVV10": -0.03}}, {"quantity": "reaction energy", "definition": "The energy of the path's end less that of the surface before the step. It's negative where the step releases energy. The product is the minimum in which this path ends, and may not be the lowest.", "eV": {"r²SCAN+rVV10": -0.59, "rev-vdW-DF2": -0.51, "RPBE": -0.49}, "agreement": "The slab's 2 methods with dispersion agree on the sign, and span 0.08 eV, or 14% of r²SCAN+rVV10's value. RPBE, without dispersion, has the same sign as r²SCAN+rVV10.", "zero_point_term_to_add_eV": {"r²SCAN+rVV10": -0.02}}, {"quantity": "reaction energy to the lowest product found", "definition": "The same equation's energy, to the lowest product of a separate search over sites and conformers, which a learned potential proposed and DFT relaxed. No path to that product was calculated. This case's series take this value. Its route or site, before it relaxed: towards a TaH₂ bonded to one Si and ten Ta. In it Si65 is bonded to H67, H69, Ta51, Ta62, Ta63 and Ta50; H68 is bonded to Ta51, Ta55 and Ta56.", "eV": {"r²SCAN+rVV10": -1.08, "rev-vdW-DF2": -0.9, "RPBE": -0.87}, "agreement": "The slab's 2 methods with dispersion agree on the sign, and span 0.18 eV, or 17% of r²SCAN+rVV10's value. RPBE, without dispersion, has the same sign as r²SCAN+rVV10."}], "rate_constants": {"about": "log₁₀ of rates in s⁻¹ over one saddle at one site, by harmonic transition-state theory. Each takes its method's energies, and r²SCAN+rVV10's quantum vibrations of the atoms that the zero-point terms cover, with those under 50 cm⁻¹ raised to that. The spread is that of the methods with dispersion. It isn't the whole error, since tunnelling, other paths, anharmonic motion and the other atoms' entropy are left out. None is given where a barrier is too low for the theory, or from a molecule that the method binds by under 3kT. They haven't been checked against measurements, and aren't rates of growth or etching.", "tables": [{"of": "Backwards from the path's end over the saddle.", "rates": [{"celsius": 100, "log10_per_second": {"r²SCAN+rVV10": 4.6, "rev-vdW-DF2": 5.5, "RPBE": 5.9}, "spread_in_decades": 0.9}, {"celsius": 200, "log10_per_second": {"r²SCAN+rVV10": 6.4, "rev-vdW-DF2": 7.1, "RPBE": 7.5}, "spread_in_decades": 0.7}, {"celsius": 300, "log10_per_second": {"r²SCAN+rVV10": 7.6, "rev-vdW-DF2": 8.2, "RPBE": 8.5}, "spread_in_decades": 0.6}, {"celsius": 400, "log10_per_second": {"r²SCAN+rVV10": 8.4, "rev-vdW-DF2": 9.0, "RPBE": 9.2}, "spread_in_decades": 0.6}]}]}, "states": {"about": "All of these are r²SCAN+rVV10's, unless a key names another method. An atom's number is its place in the cell, and a bonded neighbour is any atom within about 1.3 times the sum of the covalent radii, which at a saddle can be a mere contact. Energies count from the surface before the step, with any arriving gas far away. An imaginary wavenumber is from DFT's curvature along a direction that the optimiser's model gave, so its size is a lower limit. Stiff vibrations are the harmonic ones above 1300 cm⁻¹, of the atoms around the reacting bonds alone. The dipole is the whole cell's, and is positive where its positive end is on top.", "in_order": [{"state": "the surface before the step", "is": "a minimum", "energy_eV": 0.0, "lengths_Å": {"Si65–H68": 1.63}, "stiff_vibrations_per_cm": [1377, 1406, 1429, 2194], "bonded_neighbours_Å": {"Si65": "H67 1.49, H68 1.63, H69 1.67, Ta51 2.60, Ta50 2.62, Ta62 2.63", "H68": "Si65 1.63, Ta51 1.94"}, "bader_charges_e": {"Si65": 1.16, "H68": -0.68}, "work_function_eV": 4.84, "dipole_e_Å": 0.13}, {"state": "the path's start", "is": "a minimum", "energy_eV": 0.0, "lengths_Å": {"Si65–H68": 1.63}}, {"state": "the saddle", "is": "a saddle", "energy_eV": 0.06, "lengths_Å": {"Si65–H68": 1.69}, "imaginary_wavenumber_per_cm": 358, "stiff_vibrations_per_cm": [1453, 1467, 2196], "bonded_neighbours_Å": {"Si65": "H67 1.49, H69 1.69, H68 1.69, Ta62 2.58, Ta50 2.61, Ta51 2.62, Ta63 3.29", "H68": "Si65 1.69, Ta51 1.92"}, "bader_charges_e": {"Si65": 1.05, "H68": -0.66}, "work_function_eV": 4.86, "dipole_e_Å": 0.12}, {"state": "the path's end", "is": "a minimum", "energy_eV": -0.59, "lengths_Å": {"Si65–H68": 2.88}, "stiff_vibrations_per_cm": [1475, 2188], "bonded_neighbours_Å": {"Si65": "H67 1.49, H69 1.67, Ta50 2.58, Ta62 2.58, Ta51 2.59, Ta63 3.23", "H68": "Ta51 2.00, Ta52 2.02, Ta63 2.05"}, "bader_charges_e": {"Si65": 0.56, "H68": -0.59}, "work_function_eV": 4.9, "dipole_e_Å": 0.09, "other_bonds_since_the_reactants": "Ta52–H68 and Ta63–H68 formed"}]}, "structures": {"about": "Positions in Å of the reacting groups and the atoms that hold them, with the vacuum along +z. The slab is periodic in its plane, so two bonded atoms may be printed a cell apart. The minima and saddles are r²SCAN+rVV10's.", "the path's start": "Ta50 2.85 7.95 13.07; Ta51 1.89 10.84 12.95; Ta52 0.98 13.44 12.90; Ta62 -0.11 8.08 12.89; Ta63 -0.98 10.78 12.90; Si65 1.31 9.12 14.83; H67 1.00 9.03 16.28; H68 1.86 10.66 14.88; H69 2.81 8.37 14.93", "the saddle": "Ta50 2.84 8.00 13.11; Ta51 1.93 10.84 12.92; Ta52 0.97 13.45 12.91; Ta62 -0.14 8.03 12.87; Ta63 -0.97 10.79 12.93; Si65 1.19 9.15 14.78; H67 0.93 9.16 16.24; H68 1.22 10.83 14.71; H69 2.69 8.38 14.96", "the path's end": "Ta50 2.87 8.00 13.11; Ta51 1.91 10.84 12.91; Ta52 0.97 13.48 12.90; Ta62 -0.14 8.02 12.88; Ta63 -0.91 10.77 12.96; Si65 1.24 9.14 14.76; H67 1.01 9.33 16.21; H68 0.53 11.82 13.97; H69 2.64 8.27 14.97"}, "run_times": ["search for the lowest product with the learned potential PET-MAD and D3(BJ), 2 runs (69 atoms): 212 to 292 s each on 16 vCPUs (AMD EPYC).", "first guesses at the step's saddles with the learned potential PET-MAD and D3(BJ), 2 runs (69 atoms): 105 to 211 s each on 16 vCPUs (AMD EPYC, Intel Xeon).", "relaxations with a learned potential, and not DFT, 2 runs (69 atoms): 5 to 49 s each on one shared H100.", "checks of the proposed structures with the learned potential PET-MAD and D3(BJ), 3 runs (69 atoms): 17 to 58 s each on 8 vCPUs (AMD EPYC, Intel Xeon).", "r²SCAN+rVV10 relaxation in our DFT code, with the learned potential PET-MAD choosing the steps, 10 runs (64 to 69 atoms): 227 to 912 s each on 16 vCPUs (AMD EPYC, Intel Xeon, Intel Xeon Platinum 8375C).", "r²SCAN+rVV10 single point in our DFT code, with a search for lower electronic states, 12 runs (64 to 69 atoms): 1,048 to 2,577 s each on 16 vCPUs (AMD EPYC, AMD EPYC 9755, Intel Xeon, Intel Xeon 6975P-C).", "r²SCAN+rVV10 relaxation of a molecule in our DFT code, with the learned potential PET-MAD choosing the steps (5 atoms): 16 s on 8 vCPUs (AMD EPYC).", "r²SCAN+rVV10 single point of a molecule in our DFT code, with a search for lower electronic states (5 atoms): 19 s on 8 vCPUs (AMD EPYC).", "search for the step's paths with the learned potential PET-MAD and D3(BJ) (69 atoms): 826 s on 16 vCPUs (AMD EPYC).", "searches for saddles and their ends with a learned potential, and not DFT, 3 runs (69 atoms): 15 to 143 s each on one shared H100.", "turning groups about their bonds, with no energies: 3 s on 4 vCPUs (Intel Xeon).", "r²SCAN+rVV10 search for saddles and their ends in our DFT code, with the learned potential PET-MAD choosing the steps (69 atoms): 4,073 s on 16 vCPUs (Intel Xeon).", "a run of our DFT code that needed more memory (69 atoms): 967 s on 16 vCPUs (Intel Xeon).", "r²SCAN+rVV10 single point in our DFT code, with a search for lower electronic states (69 atoms): 648 s on 32 vCPUs (AMD EPYC).", "rev-vdW-DF2 single point in our DFT code, with a search for lower electronic states, 2 runs (69 atoms): 505 to 738 s each on 16 vCPUs (AMD EPYC).", "RPBE single point in our DFT code, with a search for lower electronic states, 2 runs (69 atoms): 571 to 1,665 s each on 16 vCPUs (AMD EPYC, Intel Xeon).", "rev-vdW-DF2 single points on 2 structures in our DFT code, with a search for lower electronic states (69 atoms): 3,825 s on 16 vCPUs (Intel Xeon).", "RPBE single points on 2 structures in our DFT code, with a search for lower electronic states (69 atoms): 3,765 s on 16 vCPUs (Intel Xeon).", "r²SCAN+rVV10 force constants by finite differences in our DFT code, 3 runs (69 atoms): 2,186 to 2,725 s each on 16 vCPUs (AMD EPYC)."]}